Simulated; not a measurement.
{"fragment": "AlCpCl", "formula": "AlC5H5Cl", "abbreviations": {"Cp": "cyclopentadienyl, C5H5"}, "face": "γ-TiAl(110)", "about": "Part of a network of reactions for the thermal atomic layer deposition of TiAl on itself. The slab was cut from the crystal at rev-vdW-DF2's lattice (a = 2.808, c = 4.064 Å), and is 8.4 Å thick, with its lowest 57% of atoms held and Al outermost. Its indices are those of the usual four-atom cell, whose a is √2 times that one. In rev-vdW-DF2 it had the lowest surface energy, by only 1 to 3%, of 8 endings of 5 low-index faces that aren't polar, each in its smallest cell, at chemical potentials midway between those of the film's equilibria with its two neighbouring solids. In rev-vdW-DF2's tests of this slab with Cl, CO and an adatom, a finer k-mesh than the energies' moved an energy of adsorption by up to 0.02 eV (1.3%), a wider cell (where the site was the same) by 0.02 eV (1.4%), and more held layers by 0.09 eV (6.0%), where the percentages are of those energies' mean size. The film is taken to be this form of the crystal, though it may grow in another, or be amorphous. The clean slab has no moment in rev-vdW-DF2, but r²SCAN+rVV10 has a magnetic state that is 5 meV an atom lower, which isn't used.", "method": "Plane-wave PAW DFT. rev-vdW-DF2 made the structures and vibrations, from starts that learned potentials proposed, and r²SCAN+rVV10, optB88-vdW and RPBE are single points on those structures. optB88-vdW is close kin to rev-vdW-DF2, so their agreement shows little, and RPBE has no dispersion, so it binds large fragments too weakly. A star marks what is adsorbed. Each fragment is alone in its cell on a clean face, where a film that grows is crowded and rough. Energies are electronic, with no zero-point energy unless they say so. The slab is Al48Ti36, with its lowest 48 atoms held, in a cell of 1.37 nm² by 27.5 Å, with a dipole correction. Its k-mesh is 2×2 shifted for structures and 3×3 for energies, which are extrapolated from a Gaussian smearing of 0.2 eV. Each energy had a search for lower electronic states. rev-vdW-DF2's also tested for a magnet, and the other methods have spin only where it found one. Free molecules and solids were relaxed in rev-vdW-DF2 too, in cells and meshes of their own, and each method has one cutoff for them and the slab. Atoms count as bonded within 1.22 times the sum of their covalent radii plus 0.1 Å, and hollows of different stacking aren't told apart. Wavenumbers are with the slab held still, so by the reduced mass the stretch of a bond to one of its atoms is too low, by up to about half where that atom is much the lighter.", "search": "The learned potential PET-MAD relaxed 112 starts, which were made by docking it at random sites. It then tried 96 changes to the lowest. Another learned potential relaxed 144 more starts. DFT relaxed 4 of the proposed structures.", "known_errors": ["Against 9 binding energies of H, O and small molecules on Ru, Rh and Ir, derived from measurements, the mean absolute error was 0.33 eV (29% of the mean size) in rev-vdW-DF2, 0.49 (43%) in r²SCAN+rVV10, 0.33 (29%) in optB88-vdW and 0.29 (25%) in RPBE. In rev-vdW-DF2, all of them were too strong. RPBE's error is mostly that of NH₃ and two alkanes, which it binds too weakly or not at all. In rev-vdW-DF2, 7 differences between them of over 0.2 eV (0.61 on average) were 25% off, and 100% had the right sign. So rev-vdW-DF2 missed our pass mark (0.2 eV and 25%, with differences under 50% off and 85% right in sign). Trends between faces are barely tested. No measured case had a halogen, a precursor or a large ligand, or was on Mo or a compound.", "In all 26 whole reactions that were checked against tabulated enthalpies (of metal halides, carbonyls and RuO₄), all four methods put the way from the gaseous precursor to the film too far uphill, by a mean 1.6 to 1.9 eV a molecule (47% to 57% of the mean size). Their spread doesn't show this error, and how it's shared among the steps is unknown.", "A random 75 early fragments were searched again, about three times as hard and from another seed. In rev-vdW-DF2 that found a state over 0.1 eV lower (3% of a mean formation energy) in 6 of them, by at most 0.8 eV. The larger ones among them had had about 50 to 65 starts on PET-MAD, where later ones have 112."], "first_starts_that_became_something_else_on_PET-MAD": {"Al(Cp)* + Cl*": 26, "AlCl* + (Cp)*": 4, "Al(cyclo[CCHCHCHCH])Cl* + H*": 3, "Al(cyclo[CCHCHCHCH])* + Cl* + H*": 1}, "formation_energy_eV": {"reaction": "Al(solid) + 5 CH4(g) + HCl(g) → AlCpCl* + 8 H2(g)", "rev-vdW-DF2": 3.11, "r²SCAN+rVV10": 3.74, "optB88-vdW": 2.95, "RPBE": 4.71, "range": "1.76 eV, 49% of their mean size (0.79 eV without RPBE)", "signs": "agree"}, "in_rev-vdW-DF2": {"bonded": "Al to 4 Al and 1 Ti; Cl to 1 Al", "bonds_to_the_slab_Å": {"Al1–Ti(s)": [2.58], "Al1–Al(s)": [2.77, 2.85, 2.9, 3.0], "Cl12–Al(s)": [2.42]}, "own_bonds_Å": {"C2–C4": 1.4, "Al1–C6": 2.12, "C4–C6": 1.44, "Al1–C8": 2.5, "C6–C8": 1.45, "C2–C10": 1.43, "C8–C10": 1.4, "Al1–Cl12": 2.39}, "bader_charge_e": -0.8, "bader_charges_e": {"Al1": 0.8, "C2": -0.14, "C4": -0.12, "C6": -0.46, "C8": -0.15, "C10": -0.09, "Cl12": -0.88}, "work_function_eV": {"clean": 4.29, "with_it": 4.16}, "d_band_centre_of_the_bonded_atoms_when_clean_eV": 1.13, "largest_move_of_a_slab_atom_Å": 0.19, "wavenumbers_cm-1": "40 58 69 84 112 132 145 175 188 200 293 395 581 602 735 759 763 819 822 852 875 978 997 1048 1055 1102 1238 1318 1363 1401 1447 3089 3115 3123 3131 3138", "structure_Å": "Al1 0.00 0.00 1.34; C2 -3.00 1.09 2.60; H3 -3.92 1.61 2.34; C4 -1.76 1.69 2.83; H5 -1.53 2.76 2.80; C6 -0.81 0.66 3.18; H7 0.10 0.84 3.75; C8 -1.56 -0.59 3.20; H9 -1.16 -1.55 3.50; C10 -2.88 -0.31 2.82; H11 -3.68 -1.04 2.73; Cl12 1.73 -1.20 2.47; Ti(s) -0.10 0.16 -1.23; Al(s) 2.01 1.57 -0.02; Al(s) -2.20 1.58 0.06; Al(s) -2.20 -1.25 0.03; Al(s) 2.12 -1.26 0.09"}, "doubts": ["Some of these results are doubtful; see the notes after them."], "notes_on_the_results": {"doubts": ["In DFT 1 of its 4 starts didn't stay whole, and the lowest of those became Al(Cp)* + Cl*, so this minimum may be a high and short-lived one, whose energy is no guide to how strongly the face binds it."]}, "run_times": ["a search for a fragment's poses with the learned potential PET-MAD (96 atoms): 822 s on 16 vCPUs (AMD EPYC).", "relaxations with a learned potential, and not DFT (96 atoms): 26 s on one shared H100.", "rev-vdW-DF2 relaxation of a slab, 5 runs (84 to 96 atoms): 24 to 1,055 s each on 16 vCPUs (AMD EPYC, Intel Xeon).", "rev-vdW-DF2 single point on a slab, with a search for lower electronic states, 3 runs (84 to 96 atoms): 22 to 855 s each on 16 vCPUs (AMD EPYC, Intel Xeon).", "r²SCAN+rVV10 single point on a slab, with a search for lower electronic states, 2 runs (84 to 96 atoms): 122 to 258 s each on 16 vCPUs (AMD EPYC, Intel Xeon).", "optB88-vdW single point on a slab, with a search for lower electronic states, 2 runs (84 to 96 atoms): 37 to 65 s each on 16 vCPUs (AMD EPYC).", "RPBE single point on a slab, with a search for lower electronic states, 2 runs (84 to 96 atoms): 27 to 104 s each on 16 vCPUs (AMD EPYC, Intel Xeon).", "rev-vdW-DF2 force constants of an adsorbate by finite differences in the DFT code, 2 runs (96 atoms): 454 to 577 s each on 16 vCPUs (AMD EPYC)."]}